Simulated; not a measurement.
{"formula": "Fe4Si", "space_group": "I4/m", "property": "orbital make-up of the electronic states", "method": {"name": "r²SCAN, with Löwdin's projections of the states", "program": "our DFT code", "known_error": "In our tests on 61 crystals, our DFT code and VASP agreed within 0.05 eV on a centre and 1 point on a share nine times in ten, but another choice of orbitals often changes a share by 10 to 60% of itself, and typically moves a centre by 0.1 eV, or by 0.3 for an early metal's d and 0.7 for a metal's p."}, "notes": ["Our DFT code projects the states on free atoms' orbitals, made orthogonal by Löwdin's method, and our own script averages over energy, so counts and shares are approximate.", "A shell's centre is the mean energy of the middle 80% of its filled states, over all its element's atoms, and its marks are the means around their 10% and 90% points. Its count includes its share of the bonds, so a formally empty shell has one too.", "Energies are from the Fermi level, and states are counted down to −12 eV, or −17 for Si 3p. A shell may have gaps between its marks, so its centre is a mean and needn't be a level. Weight in a distant band can pull a mark far out, and the centre too.", "Densities of states are of both spins, and are converged to about 5%, except beside narrow peaks and in dips. Those at the Fermi level are averaged over about 0.1 eV, so beside a steep edge they take in its tail.", "The rest of the states lies in shells that aren't named, such as most elements' outer s, or in no orbital, as between the atoms. Most metals' empty p shells aren't projected on, so their neighbours' counts and shares take in part of that weight.", "The remaining notes are on the crystal's structure and ground state.", "r²SCAN puts the magnetic metals Cr, Fe and Co too low in energy beside many of their compounds, so one that has been made can seem unstable, most of all where that element is among its competing phases.", "r²SCAN can give a metal moments that are too large, or that the real one lacks, and can choose the wrong order."], "structure": {"cell": {"a": 5.482, "c": 3.862}, "sites": [["Fe", "8h", 0.2038, 0.3953, 0], ["Si", "2a", 0, 0, 0]], "relaxed_in": "r²SCAN", "starting_structure": "a calculated one from the Alexandria database"}, "values": {"filled_shells": {"Fe 3d": {"electrons_per_atom": 6.8, "centre_eV": -2.76, "lower_mark_eV": -5.0, "upper_mark_eV": -0.9}, "Si 3p": {"electrons_per_atom": 3.3, "centre_eV": -4.75, "lower_mark_eV": -6.9, "upper_mark_eV": -1.5}}, "states_at_the_fermi_level_per_eV_per_atom": 0.47, "mean_states_per_eV_per_atom_in_ranges_from_the_fermi_level": {"−1.5 to 0 eV": 0.9, "−0.3 to 0 eV": 0.57, "0 to 0.3 eV": 0.56, "0 to 1.5 eV": 0.72}, "shares_at_the_fermi_level_percent": {"Fe 3d": 75, "Si 3p": 11, "the rest": 14}, "states_at_the_fermi_level_per_eV_per_atom_of_its_element": {"Fe 3d": 0.44, "Si 3p": 0.26}}, "ground_state": {"method": "r²SCAN", "program": "our DFT code", "energy_above_hull_meV_per_atom": 61, "magnetic_order": "ferromagnetic"}, "notes_on_the_results": {"notes": ["Within 1.5 eV of the Fermi level the density of states, per eV and atom and averaged over about 0.1 eV, is highest (1.47) at −1.40 eV. Within 1.5 eV of the Fermi level it is lowest (0.46) at −0.05 eV."]}, "run_times": {"this_property": ["Our DFT code, r²SCAN single point with density of states (5 atoms, 11×11×11 k-mesh, 21×21×21 k-mesh for the density of states, spin-polarised): 37 s on 16 vCPUs (AMD EPYC)."]}}